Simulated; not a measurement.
{"formula": "Y4C7", "space_group": "P2_1/c", "property": "point defect", "of": {"defect": "B on C's site", "site": ["C", "2a", 0, 0, 0]}, "method": {"name": "r²SCAN supercell at one k-point, searched from several starting structures in PBEsol, corrected for its size, and set against HSE06's band edges, with the energies of the states that are stable or nearly so from a larger supercell of 220 atoms", "program": "VASP 6.6.1, with our DFT code for the band edges and the permittivity, and pydefect 0.10.1 for the correction", "known_error": "Twenty-four acceptors' levels were 0.26 eV from measured ones on average, and mostly too deep; formation energies were 0.5 eV off for Schottky and Frenkel pairs, nearly all in halides, and a like calculation of neutral oxygen vacancies was 0.8 eV off; those tests had no larger supercell and no host whose gap r²SCAN closes."}, "caution": "Some of these results are doubtful; see the notes after them.", "structure": {"cell": {"a": 3.712, "b": 13.71, "c": 6.471, "beta": 104.61}, "sites": [["Y", "4e", 0.0542, 0.1632, 0.1605], ["Y", "4e", 0.3675, 0.0553, 0.7397], ["C", "2a", 0, 0, 0], ["C", "4e", 0.2667, 0.6049, 0.0495], ["C", "4e", 0.3805, 0.6964, 0.0472], ["C", "4e", 0.4674, 0.2162, 0.9237]], "relaxed_in": "r²SCAN", "starting_structure": "a calculated one from the Materials Project"}, "values": {"host_band_gap_eV": 0.3, "stable_charges": [3, 2, 1, 0], "transition_levels": [{"charges": "+3/+2", "above_valence_band_eV": 0.28, "below_conduction_band_eV": 0.02, "kind": "shallow donor"}, {"charges": "+2/+1", "above_valence_band_eV": 0.29, "below_conduction_band_eV": 0.01, "kind": "shallow donor"}, {"charges": "+1/0", "above_valence_band_eV": 0.3, "below_conduction_band_eV": 0.0, "kind": "shallow donor"}], "formation_energy_with_fermi_level_at_valence_band_top_eV": {"+3": 0.64, "+2": 0.92, "+1": 1.22, "0": 1.52, "-1": 2.53}, "formation_energy_with_fermi_level_in_mid_gap_eV": 1.1, "growth_for_these_energies": {"favours_the_defect": "most", "chemical_potentials_from_elements_at_0_K_eV": {"B": -0.71, "C": -0.12}, "in_equilibrium_with": ["solid Y₄B₃C₄ (structure by analogy)"]}}, "ground_state": {"method": "r²SCAN", "program": "our DFT code", "energy_above_hull_meV_per_atom": 0, "magnetic_order": "none"}, "notes_on_the_results": {"notes": ["Charges from +3 to −1 were calculated, in a supercell of 110 atoms whose images lie 11.0 Å apart. There, at one mean-value k-point, away from Γ, VASP relaxed 62 defect structures with PBEsol, and then, with r²SCAN, the best at each charge that the defect held. A relaxation stops, often at its first step in the second functional, once it is predicted to gain under 4 meV more in the first or 8 meV in the second, and that gain is counted. One that runs out of steps may have up to 50 meV left. The size correction (after Kumagai and Oba) uses a static permittivity of 25 to 53 by axis, from our DFT code's perturbation theory with r²SCAN. That functional gives this crystal next to no gap, so the permittivity is a rough one, from a coarse k-mesh that avoids the points of high symmetry. Each of three sites of C had its own search through the charges. The numbers here are for the site C1, on which the defect costs least in r²SCAN, to within 0.05 eV, at a charge of +3. Of the four sites that C has, only three were calculated.", "Aligned by the mean electrostatic potential, HSE06's valence-band top lies 0.24 eV below r²SCAN's, and its conduction-band bottom 0.01 eV above r²SCAN's, whose gap is 0.05 eV with the supercell's settings. Unless it is said below, a deep level stays put while those edges move, so its depth changes by that edge's shift.", "With r²SCAN, VASP also relaxed the states that are stable or nearly so in a larger supercell, of 220 atoms whose images lie 14.8 Å apart, and corrected them likewise. That changed their energies by −0.17 eV at +3 and −0.10 eV at +1. The results include those changes, while the structures and any other state's energy are the first cell's. Counting from the valence-band top, the first cell alone gave (+3/+2) shallow, about 0.021 eV from the conduction-band bottom by a hydrogen-like model; (+2/+1) shallow, under 0.01 eV from the conduction-band bottom by a hydrogen-like model; (+1/0) shallow, under 0.01 eV from the conduction-band bottom by a hydrogen-like model. A still larger cell might move the formation energy by up to as much again, either way.", "The level (+3/+2) is shallow: no deeper state of its electron was found by a search that began in PBEsol, and a hydrogen-like model with a calculated band mass of 0.24 free-electron masses binds it by roughly 0.021 eV. The level (+2/+1) is shallow: no deeper state of its electron was found by a search that began in PBEsol, and a hydrogen-like model with a calculated band mass of 0.24 free-electron masses binds it by under 0.01 eV. The level (+1/0) is shallow: no deeper state of its electron was found by a search that began in PBEsol, and a hydrogen-like model with a calculated band mass of 0.24 free-electron masses binds it by under 0.01 eV. No negative state was found to be stable in the gap (though the crossing (+3/−1) lies only 0.17 eV inside the conduction band).", "At a charge of +3, it has 1 C at 1.37 Å and 2 Y at 2.38 to 2.72 Å, where C had 6 Y at 2.45 to 2.63 Å (of which 4 Y are now 3.83 to 5.49 Å away), and lies 3.1 Å off the site.", "At a charge of −1 it or the atoms near it can rearrange, but the best such structure that was found misses being stable by 0.70 eV where it comes nearest: it has 6 Y at 2.53 to 2.66 Å, where C had 6 Y at 2.45 to 2.63 Å.", "At a charge of +1 at least one starting structure didn't settle, or rearranged the whole cell, and is left out.", "The levels on the other sites are only for information, and are from r²SCAN's energies in the first supercell, counted from HSE06's valence-band top. On C3 it costs 0.26 eV less in mid-gap, and has (0/−1) shallow, under 0.01 eV from the valence-band top by a hydrogen-like model. On C4 it costs 0.76 eV more in mid-gap, and has (0/−1) not settled. So a lower state on another site may have been missed.", "These further numbers aren't settled. A state at a charge of 0 isn't counted, since a carrier might trap itself more deeply. If it is counted, then by r²SCAN's own states, at +3, +2, +1, 0 and −1, (+1/0) lies 0.05 eV inside the conduction band.", "At a charge of +3 it has moved so far that it is really an interstitial beside a vacancy. With so narrow a gap in r²SCAN the bands are far from parabolic, so the band mass is rough, and so is a shallow level's depth. Only the nearest neighbours are listed, so longer bonds may be left out. An element's sites are numbered in the order in which the structure lists them.", "Another form of this crystal is 4 meV per atom lower, so this one may be unstable to a distortion that this supercell can't hold.", "The remaining notes are on the crystal's structure and ground state.", "The ground state's bands, in r²SCAN, touch or overlap only slightly, and that functional can close a real gap."]}, "run_times": {"this_property": ["Our DFT code, r²SCAN single point (22 atoms, 30 k-points): 10 s on 4 vCPUs (AMD EPYC).", "Our DFT code, r²SCAN single point (22 atoms, 120 k-points): 8 s on 16 vCPUs (AMD EPYC).", "Our DFT code, r²SCAN single point with band energies, 3 runs (22 atoms): from 8 s (72 k-points, bands at 4 k-points) to 21 s (80 k-points, bands at 149 k-points) on 16 vCPUs (AMD EPYC), summing to 39 s.", "Our DFT code, HSE06 single point with band energies, 2 runs (22 atoms, 56 k-points): 4.2 min (bands at 5 k-points) and 4.7 min (bands at 3 k-points) on 16 vCPUs (AMD EPYC).", "Our DFT code, r²SCAN DFPT permittivity and Born charges with their ground state (22 atoms, 24 k-points): 1.9 min on 16 vCPUs (AMD EPYC).", "Our DFT code, r²SCAN DFPT Γ-point phonons with their ground state (22 atoms, 24 k-points): 13 min on 16 vCPUs (AMD EPYC).", "pydefect, finite-size charge corrections, 72 runs: 2 to 4 s each on 4 vCPUs, summing to 3.5 min.", "Its runs, timed or not, include those on the perfect crystal, and any on an element, but not those behind its hull of competing phases."]}}